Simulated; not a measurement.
{"formula": "HfRh2IrB", "space_group": "P4/mmm", "property": "electric field gradients and quadrupole couplings", "method": {"name": "r²SCAN", "program": "dft", "known_error": "These runs use's own PAW data, which differ from the ground state's."}, "notes": ["The gradients are for atoms at rest. Vzz is the tensor's principal value of largest size. A coupling is the size of eQVzz/h, for the isotope's tabulated quadrupole moment Q (Stone, IAEA, INDC(NDS)-0833, 2021).", "Spin–orbit coupling is left out, which can move the gradients at and beside Hf and Ir. In our tests it moved some heavy elements' by next to nothing, and Bi's in Bi₂Se₃ by over half."], "caution": "Some of these results are doubtful; see the notes after them.", "values": {"sites": {"Hf": {"Vzz_1e21_V_per_m2": 4.1, "asymmetry": 0.0, "isotope": "177Hf", "quadrupole_coupling_size_MHz": 334, "highest_NQR_line_MHz": 71.6}, "Rh": {"Vzz_1e21_V_per_m2": -2.34, "asymmetry": 0.6}, "Ir": {"Vzz_1e21_V_per_m2": -17.6, "asymmetry": 0.0, "Vzz_axis": "along c (towards a neighbouring B)", "isotope": "191Ir", "quadrupole_coupling_size_MHz": 348, "highest_NQR_line_MHz": 174}, "B": {"Vzz_1e21_V_per_m2": -0.28, "asymmetry": 0.0, "isotope": "11B", "quadrupole_coupling_size_MHz": 0.27, "highest_NQR_line_MHz": 0.135}}}, "structure": {"cell": {"a": 4.112, "c": 4.105}, "sites": [["Hf", "1a", 0, 0, 0], ["Rh", "2e", 0, 0.5, 0.5], ["Ir", "1c", 0.5, 0.5, 0], ["B", "1d", 0.5, 0.5, 0.5]], "relaxed_in": "r²SCAN", "starting_structure": "a calculated one from the Alexandria database"}, "ground_state": {"method": "r²SCAN", "program": "dft", "energy_above_hull_meV_per_atom": 84, "magnetic_order": "none"}, "notes_on_the_results": {"notes": ["By Löwdin's projections in the DFT code, Ir's d orbitals hold 8.00 electrons, and dxy + dx²−y² − (dxz + dyz)/2 − dz² is +0.33, with z along the axis of Vzz. These counts move charge from anions to cations, so they compare only between sites with like neighbours, and to about 0.03 electron. A positive imbalance makes Vzz more positive, but uneven p orbitals, which aren't counted, often outweigh it.", "The gradient at Ir is less sure than the known error says.", "At Hf, Rh and B, a coarser mesh of k-points may change the gradient by up to a quarter, or by 0.04 × 10²¹ V/m² where it is small."]}, "run_times": {"this_property": ["r²SCAN single point with electric field gradients (5 atoms, 5,488 k-points): 66 s on 4 vCPUs (Intel Xeon).", "r²SCAN single point with electric field gradients on a coarser k-mesh as a check (5 atoms, 2,560 k-points): 22 s on 4 vCPUs (Intel Xeon).", "r²SCAN single point (5 atoms, 1,296 k-points): 9 s on 4 vCPUs (AMD EPYC).", "Together these used 6.5 vCPU-minutes."]}}